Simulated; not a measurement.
{"formula": "La5BiS4", "space_group": "C2/m", "property": "relaxed structure and formation energy", "method": {"name": "r²SCAN+rVV10", "program": "dft"}, "notes": ["A learned potential took the relaxation's first steps, and DFT finished it. No distortion of lower symmetry was looked for, except any that an order of spins or orbitals brings, so the crystal may be unstable against one.", "The values with spin–orbit coupling rest on a further run, with no atom moved. All the others leave it out.", "The hull is built from a list of measured and predicted phases of these elements, in the same method. Most of those were relaxed by a learned potential and then loosely by DFT, which in a few left the potential's cell as it was.", "Without spin–orbit coupling, which lowers free atoms of Tl, Pb, Bi and Po, the cohesive energy is too high.", "The states at the Fermi level are averaged over about 0.1 eV.", "A label such as La1 counts that element's sites, in the structure's order.", "The formation energy is relative to double hcp La, rhombohedral Bi and orthorhombic S₈.", "Our list of phases has no other structure of this formula, so none was compared."], "structure": {"cell": {"a": 14.065, "b": 4.266, "c": 10.443, "beta": 119.32}, "sites": [["La", "2a", 0, 0, 0], ["La", "4i", 0.2069, 0, 0.8176], ["La", "4i", 0.39, 0, 0.6125], ["Bi", "2c", 0, 0, 0.5], ["S", "4i", 0.2044, 0, 0.2924], ["S", "4i", 0.4062, 0, 0.1034]], "relaxed_in": "r²SCAN+rVV10", "before_relaxation": {"source": "a calculated one from the Alexandria database", "space_group": "C2/m", "cell": {"a": 14.136, "b": 4.263, "c": 10.502, "beta": 119.44}, "sites": [["La", "2a", 0, 0, 0], ["La", "4i", 0.207, 0, 0.8179], ["La", "4i", 0.3896, 0, 0.6134], ["Bi", "2c", 0, 0, 0.5], ["S", "4i", 0.2043, 0, 0.2918], ["S", "4i", 0.4062, 0, 0.1033]]}}, "values": {"formation_energy_eV_per_atom": -2.175, "energy_above_hull_meV_per_atom": 59, "cohesive_energy_eV_per_atom": 5.77, "band_gap_eV": 0.0, "states_at_fermi_level_per_eV_per_atom": 0.53, "unenhanced_sommerfeld_coefficient_mJ_per_K2_per_mol_of_atoms": 1.25, "density_g_per_cm3": 6.27, "volume_Å3_per_atom": 27.32, "magnetic_order": "none", "formation_energy_with_spin_orbit_eV_per_atom": -2.174, "band_gap_with_spin_orbit_eV": 0.0, "states_at_fermi_level_with_spin_orbit_per_eV_per_atom": 0.53, "dimensions_of_bonding": 3, "is_polar": false, "nearest_neighbours_Å": {"La–S": 2.93, "La–Bi": 3.16}, "neighbours": {"La1": "6 S (4 at 2.98 and 2 at 3.00 Å) [LaS₆ octahedron]", "La2": "5 S (1 at 2.93, 2 at 2.97 and 2 at 3.01 Å), 1 Bi at 3.16 Å and 8 La at 4.00 to 4.27 Å", "La3": "4 S (2 at 2.93, 1 at 2.95 and 1 at 3.07 Å) and 2 Bi at 3.18 Å [LaS₄, with angles of 92, 93, 95 and 170°]", "Bi": "6 La (2 at 3.16 and 4 at 3.18 Å) [octahedron, angles 84 to 96°]", "S1": "6 La at 2.93 to 3.07 Å", "S2": "6 La at 2.93 to 3.01 Å"}, "lowest_mixture_of_other_formulas": [{"formula": "LaS", "space_group": "Fm-3m", "share_of_atoms": 0.8, "formation_energy_eV_per_atom": -2.466, "structure_is_from": "the Materials Project"}, {"formula": "LaBi", "space_group": "Fm-3m", "share_of_atoms": 0.2, "formation_energy_eV_per_atom": -1.305, "structure_is_from": "the Materials Project"}], "energy_above_that_mixture_meV_per_atom": 59}, "notes_on_the_results": {"notes": ["Through its 6 S, La1 shares edges with 12 La, and corners with 6 La (La–S–La 171 to 175°). Through its 5 S, La2 shares edges with 8 La, and corners with 9 La (La–S–La 96 to 179°). Through its 4 S, La3 shares edges with 5 La, and corners with 10 La (La–S–La 93 to 179°). That count leaves out Bi.", "No lower state came from starting with parallel spins."], "on_the_method": {"known_error": "On compounds with a large volume per atom in our tests, it missed measured formation enthalpies by 0.06 eV per atom and volumes by 1.7% on average. Its competing phases and elements may have used any of our builds. Put on one zero, their energies agreed within 0.13 meV per atom in nine of ten, but about one magnetic run in fifty ended in another state."}}, "run_times": {"relaxation_and_ground_state": ["The learned potential PET-MAD, first guess at the structure, which DFT may not use (10 atoms): 16 s on 4 vCPUs (AMD EPYC).", "r²SCAN+rVV10 single point, 2 runs (10 atoms): 10 s (120 k-points, light settings) and 12 s (36 k-points, spin-polarised) on 4 vCPUs (AMD EPYC).", "r²SCAN+rVV10 single point, 3 runs (10 atoms): from 6 s (120 k-points, spin-polarised, light settings) to 13 s (400 k-points) on 16 vCPUs (AMD EPYC), summing to 28 s.", "r²SCAN+rVV10 relaxation (10 atoms, 144 k-points, 4 steps): 15 s on 16 vCPUs (AMD EPYC).", "r²SCAN+rVV10 single point with band energies (10 atoms, 189 k-points, bands at 241 k-points): 23 s on 16 vCPUs (AMD EPYC).", "r²SCAN+rVV10 single point with density of states (10 atoms, 81 k-points, 648-point k-mesh for the density of states): 10 s on 16 vCPUs (AMD EPYC).", "r²SCAN+rVV10+SOC single point with density of states (10 atoms, 81 k-points, 648-point k-mesh for the density of states): 56 s on 16 vCPUs (AMD EPYC).", "Together these used 38 vCPU-minutes."]}}